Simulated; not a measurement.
{"formula": "CaLaSi2", "space_group": "Cmcm", "property": "relaxed structure and formation energy", "method": {"name": "r²SCAN", "program": "dft", "known_error": "On alloys and other crystals with few anions or none in our tests, it missed measured formation enthalpies by 0.05 eV per atom and volumes by 1.5% on average. Its competing phases and elements may have used any of our builds. Put on one zero, their energies agreed within 0.13 meV per atom in nine of ten, but about one magnetic run in fifty ended in another state."}, "notes": ["A learned potential took the relaxation's first steps, and DFT finished it. No distortion of lower symmetry was looked for, except any that an order of spins or orbitals brings, so the crystal may be unstable against one.", "The hull is built from a list of measured and predicted phases of these elements, in the same method. Most of those were relaxed by a learned potential and then loosely by DFT, which in a few left the potential's cell as it was.", "The states at the Fermi level are averaged over about 0.1 eV.", "The formation energy is relative to fcc Ca, double hcp La and diamond Si."], "structure": {"cell": {"a": 4.566, "b": 13.155, "c": 6.622}, "sites": [["Ca", "4c", 0, 0.223, 0.25], ["La", "4c", 0, 0.9464, 0.25], ["Si", "8f", 0, 0.4074, 0.5679]], "relaxed_in": "r²SCAN", "before_relaxation": {"source": "a guess, made by putting other elements into another crystal's structure, and relaxing or resizing it with learned potentials", "space_group": "Cmcm", "cell": {"a": 4.56, "b": 13.09, "c": 6.635}, "sites": [["Ca", "4c", 0, 0.2206, 0.25], ["La", "4c", 0, 0.9469, 0.25], ["Si", "8f", 0, 0.4095, 0.5655]]}}, "values": {"formation_energy_eV_per_atom": -0.69, "energy_above_hull_meV_per_atom": 35, "cohesive_energy_eV_per_atom": 4.53, "band_gap_eV": 0.0, "states_at_fermi_level_per_eV_per_atom": 0.48, "unenhanced_sommerfeld_coefficient_mJ_per_K2_per_mol_of_atoms": 1.13, "density_g_per_cm3": 3.93, "volume_Å3_per_atom": 24.86, "magnetic_order": "none", "dimensions_of_bonding": 3, "is_polar": false, "nearest_neighbours_Å": {"Si–Si": 2.41, "Ca–Si": 3.1, "La–Si": 3.15}, "neighbours": {"Ca": "6 Si (4 at 3.10 and 2 at 3.21 Å) and 3 La (1 at 3.64 and 2 at 3.72 Å)", "La": "8 Si (4 at 3.15 and 4 at 3.22 Å), 2 La at 3.60 Å and 3 Ca (1 at 3.64 and 2 at 3.72 Å)", "Si": "2 Si at 2.41 and 2.60 Å (110° apart), 3 Ca (2 at 3.10 and 1 at 3.21 Å) and 4 La (2 at 3.15 and 2 at 3.22 Å)"}, "lowest_mixture_of_other_formulas": [{"formula": "Ca3La2Si4", "space_group": "Pnma", "share_of_atoms": 0.643, "formation_energy_eV_per_atom": -0.726, "structure_is_by_analogy": true}, {"formula": "La3Si5", "space_group": "P-62c", "share_of_atoms": 0.286, "formation_energy_eV_per_atom": -0.753, "structure_is_by_analogy": true}, {"formula": "CaSi", "space_group": "Cmcm", "share_of_atoms": 0.071, "formation_energy_eV_per_atom": -0.609, "structure_is_from": "the Materials Project"}], "energy_above_that_mixture_meV_per_atom": 35}, "notes_on_the_results": {"notes": ["Learned potentials relaxed some other structures of this formula and put them higher, and DFT didn't calculate them. The nearest is in space group I4_1/amd, and is estimated to lie about 80 meV per atom higher.", "The relaxed crystal is itself among the listed phases, one built by analogy with a form of BaLaSi₂.", "No lower state came from starting with parallel or opposed spins. The first, coarse run had moments, which died in the relaxation."]}, "run_times": {"relaxation_and_ground_state": ["The learned potential PET-MAD, first guess at the structure, which DFT may not use (8 atoms): 10 s on 4 vCPUs (AMD EPYC).", "r²SCAN single point, 7 runs (8 atoms): from 6 s (160 k-points, light settings) to 24 s (160 k-points, spin-polarised, light settings) on 4 vCPUs (AMD EPYC), summing to 92 s.", "r²SCAN single point, 4 runs (16 atoms, spin-polarised, light settings): from 7 s to 13 s (both of those: 80 k-points) on 16 vCPUs (AMD EPYC), summing to 40 s.", "r²SCAN relaxation, 2 runs (8 atoms, 192 k-points, spin-polarised, 6 steps): 13 to 14 s each on 16 vCPUs (AMD EPYC).", "r²SCAN single point with band energies (8 atoms, 216 k-points, bands at 214 k-points): 10 s on 16 vCPUs (AMD EPYC).", "Together these used 27 vCPU-minutes."]}}